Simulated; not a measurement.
{"property": "core-level binding energies and their shifts (XPS)", "molecule": "Mg(EtCp)2", "molecule_name": "bis(ethylcyclopentadienyl)magnesium", "structure_from": "One conformer of a single free molecule, which r²SCAN+rVV10 in our DFT code relaxed from the learned potential OrbMol's. Some such vapours are largely dimers, and some of these compounds may never have been made.", "series": ["Core levels of compounds of Mg, as free molecules, changing the ligands", "Core levels of the compounds M(EtCp)2, as free molecules, changing the central atom M"], "definition": "A binding energy is the energy that takes one electron out of that atom's core shell, with the other electrons relaxed and the nuclei held, as in the main line of an X-ray photoelectron spectrum (XPS). It counts from the vacuum level. A shift is this line less the other, so that a positive one is a higher binding energy. Its initial-state part is the change in the depth of the shell's Kohn–Sham level without a hole, and its final-state part is the rest, which is negative where the hole is better screened. Satellites, multiplets and vibrations are left out.", "method": "Plane-wave PAW DFT in VASP 6.6.1, in r²SCAN, HSE06, RPBE and PBEsol, all on that one structure, with a cutoff of 450 eV, real-space projectors, Gaussian smearing of 0.05 eV and a cube 19 Å wide, with the Coulomb kernel cut off. The PAW files are Mg_GW, C and H. Each energy is the difference of two self-consistent total energies, with and without the hole (ΔSCF). The hole is spherical and has no spin, and the rest of the core is frozen. The runs have no spin. The electron leaves the molecule. With a hole the bands' fillings are held, with few or no empty bands, so VASP's warnings of too few bands and of their order are expected. The energy is minimised until a step gains under 3 meV, or for at most 40 steps (twice, if those still gain over 30), in PBEsol from the ground state's orbitals, and then in each other functional from the last one's. That aims at the state which grows out of the ground state, though where the hole pulls an empty level down, electrons can drift into it. Charges are Bader's, from critic2, and count the hole's own. They're only a rough guide to a shift, since a hole makes its atom's basin swell, and the border between two atoms of one element moves easily.", "scale": "The calculation gives only differences, so each functional is made to match one measured line of each element, which no shift depends on: Mg 2p3/2 at 49.5 eV from the Fermi level in magnesium (as given by the X-Ray Data Booklet), with HSE06 made to match r²SCAN on MgCp2 gas instead; C 1s at 290.84 eV in CH4 gas (as given by Wang and Chong, 2025). ", "known_errors": "Our lab check was on free molecules. r²SCAN missed 90 measured shifts between two gases or two atoms of one by 0.14 eV on average, or 7% of their mean size (HSE06 by 0.16 eV, RPBE by 0.21 eV and PBEsol by 0.17 eV), and by 0.8 at most, and had the right sign in 86 of the 86 of 0.2 eV or more. That met our own marks. It didn't cover all of this molecule's elements. The scale of Mg is set in a metallic crystal, and carries over to other materials less well. On such scales r²SCAN's binding energies of gases were off from measurements by -0.1 to +0.1 eV for Sn, -1.2 to -0.3 eV for Ti, -1.1 to -0.3 eV for Cr, +0.3 to +0.4 eV for Fe and +0.2 to +0.9 eV for Co (at most 0.3%), and no other element was tested. A distance between such a line and another element's has that error too, and shifts between like compounds should be surer. On the molecules by which we chose the PAW files, r²SCAN's shifts differed on average from those of all-electron PySCF, whose whole core relaxes, by 0.29 eV for Mg (12%; 4 molecules; 0.07 eV in the final-state part alone) and 0.05 eV for C (1%; 10 molecules; 0.03 eV in the final-state part alone). A line also depends on its structure: bonds 0.02 Å shorter moved one molecule's Hf 4f by 0.22 eV.", "lines": [{"line": "Mg 2p3/2", "atom": "Mg1", "which_is": "Mg bonded to 10 C", "atoms_like_it_with_itself": 1, "bond_lengths_ang": {"C": "2.31 to 2.33"}, "binding_energy_eV": {"r²SCAN": 56.35, "HSE06": 56.36, "RPBE": 56.22, "PBEsol": 56.19}, "shifts": [{"from": "free MgCp2's Mg bonded to 10 C", "eV": {"r²SCAN": -0.31, "HSE06": -0.3, "RPBE": -0.3, "PBEsol": -0.31}, "initial-state_part_in_r²SCAN_eV": -0.16, "final-state_part_in_r²SCAN_eV": -0.15}], "in_r²SCAN": {"bader_charge_without_and_with_the_hole_e": [1.65, 2.08]}}, {"line": "C 1s", "atom": "C2", "which_is": "C bonded to H, 2 C and Mg", "atoms_like_it_with_itself": 4, "bond_lengths_ang": {"H": [1.08], "C": [1.42, 1.42], "Mg": [2.32]}, "binding_energy_eV": {"r²SCAN": 289.63, "HSE06": 289.67, "RPBE": 289.55, "PBEsol": 289.74}, "shifts": [{"from": "free CH4's C bonded to 4 H", "eV": {"r²SCAN": -1.21, "HSE06": -1.17, "RPBE": -1.29, "PBEsol": -1.1}, "initial-state_part_in_r²SCAN_eV": 0.36, "final-state_part_in_r²SCAN_eV": -1.57}], "in_r²SCAN": {"bader_charge_without_and_with_the_hole_e": [-0.2, -1.3]}}, {"line": "C 1s", "atom": "C3", "which_is": "C bonded to 3 C and Mg", "atoms_like_it_with_itself": 2, "bond_lengths_ang": {"C": [1.42, 1.42, 1.5], "Mg": [2.33]}, "binding_energy_eV": {"r²SCAN": 289.8, "HSE06": 289.86, "RPBE": 289.71, "PBEsol": 289.95}, "shifts": [{"from": "free CH4's C bonded to 4 H", "eV": {"r²SCAN": -1.04, "HSE06": -0.98, "RPBE": -1.13, "PBEsol": -0.89}, "initial-state_part_in_r²SCAN_eV": 0.6, "final-state_part_in_r²SCAN_eV": -1.64}], "in_r²SCAN": {"bader_charge_without_and_with_the_hole_e": [-0.2, -1.27]}}, {"line": "C 1s", "atom": "C4", "which_is": "C bonded to 2 H and 2 C", "atoms_like_it_with_itself": 2, "bond_lengths_ang": {"H": [1.09, 1.09], "C": [1.5, 1.53]}, "binding_energy_eV": {"r²SCAN": 290.53, "HSE06": 290.55, "RPBE": 290.46, "PBEsol": 290.57}, "shifts": [{"from": "free CH4's C bonded to 4 H", "eV": {"r²SCAN": -0.31, "HSE06": -0.29, "RPBE": -0.38, "PBEsol": -0.27}, "initial-state_part_in_r²SCAN_eV": 0.69, "final-state_part_in_r²SCAN_eV": -1.0}], "in_r²SCAN": {"bader_charge_without_and_with_the_hole_e": [0.11, -1.08]}}, {"line": "C 1s", "atom": "C5", "which_is": "C bonded to 3 H and C", "atoms_like_it_with_itself": 2, "bond_lengths_ang": {"H": [1.09, 1.09, 1.09], "C": [1.53]}, "binding_energy_eV": {"r²SCAN": 290.26, "HSE06": 290.28, "RPBE": 290.22, "PBEsol": 290.29}, "shifts": [{"from": "free CH4's C bonded to 4 H", "eV": {"r²SCAN": -0.58, "HSE06": -0.56, "RPBE": -0.62, "PBEsol": -0.55}, "initial-state_part_in_r²SCAN_eV": 0.23, "final-state_part_in_r²SCAN_eV": -0.81}], "in_r²SCAN": {"bader_charge_without_and_with_the_hole_e": [0.04, -1.08], "range_of_the_like_atoms'_initial-state_shifts_from_this_one_eV": [0.0, 0.13]}}, {"line": "C 1s", "atom": "C6", "which_is": "C bonded to H, 2 C and Mg", "atoms_like_it_with_itself": 4, "bond_lengths_ang": {"H": [1.08], "C": [1.42, 1.42], "Mg": [2.31]}, "binding_energy_eV": {"r²SCAN": 289.72, "HSE06": 289.76, "RPBE": 289.63, "PBEsol": 289.82}, "shifts": [{"from": "free CH4's C bonded to 4 H", "eV": {"r²SCAN": -1.12, "HSE06": -1.08, "RPBE": -1.21, "PBEsol": -1.02}, "initial-state_part_in_r²SCAN_eV": 0.43, "final-state_part_in_r²SCAN_eV": -1.55}], "in_r²SCAN": {"bader_charge_without_and_with_the_hole_e": [-0.23, -1.29]}}], "agreement_of_the_functionals": {"shifts_whose_sign_they_agree_on": 6, "shifts_whose_sign_they_disagree_on": 0, "their_mean_span": "0.14 eV, or 18% of the shifts' mean size"}, "structure": {"about": "In Å. The atoms with lines are numbered.", "atoms": ["Mg1 0.00 0.00 0.00", "C2 0.73 0.32 -2.17", "C3 0.38 -1.60 1.66", "C4 1.73 -2.11 2.07", "C5 1.64 -3.14 3.19", "C6 -0.14 1.40 -1.83", "C -0.48 -2.17 0.68", "C -0.31 -0.50 2.24", "C -1.59 -0.40 1.63", "C -1.69 -1.43 0.66", "H -0.25 -3.03 0.07", "H 2.36 -1.28 2.39", "H 2.23 -2.56 1.20", "H 2.63 -3.51 3.48", "H 1.17 -2.71 4.07", "H 1.03 -4.00 2.88", "H 0.07 0.13 3.02", "H -2.35 0.33 1.86", "H -2.55 -1.63 0.03", "C 1.70 1.50 -0.47", "C 1.88 0.39 -1.34", "C 3.08 -0.51 -1.38", "C 2.79 -1.92 -1.89", "C 0.47 2.13 -0.78", "H 2.41 1.82 0.28", "H 3.84 -0.06 -2.01", "H 3.52 -0.56 -0.38", "H 2.43 -1.90 -2.92", "H 2.03 -2.41 -1.28", "H 3.69 -2.54 -1.86", "H 0.55 -0.41 -2.95", "H -1.08 1.62 -2.31", "H 0.06 3.01 -0.30"]}, "run_times": ["the ground state of a molecule in VASP, in PBEsol and then RPBE and then r²SCAN and then HSE06 (33 atoms): 409 s on 16 vCPUs (AMD EPYC).", "a core hole of a molecule in VASP, in PBEsol and then RPBE and then r²SCAN and then HSE06, 6 runs (33 atoms): 288 to 412 s each on 16 vCPUs (AMD EPYC, Intel Xeon)."]}